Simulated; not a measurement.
{"what": "The passage of one Sn atom through monolayer 1H-MoSe₂ with O in place of one Se of the upper face.", "series": ["Metals through monolayer 1H-MoSe₂ with O in place of one Se of the upper face (the metal changes)", "Sn through openings in monolayer 1H-MoSe₂ (the opening changes)", "Sn through sheets with O in place of one chalcogen of the upper face (the sheet changes)"], "method": "Plane-wave PAW DFT in our DFT code, with a smooth cutoff about 540 eV, Gaussian smearing of 0.01 eV, a dipole correction and a search for lower electronic states at each minimum and top. Structures, and every value that names no other method, are from r²SCAN+rVV10 on Γ alone, at its own lattice constant. The values of HSE06+rVV10, rev-vdW-DF2, RPBE are single points at those structures, and not their own minima or saddles. HSE06's rVV10 has our DFT code's own fitted damping. RPBE has no dispersion. Each value under energies includes the change that r²SCAN+rVV10 gave on a Γ-centred 3×3 k-mesh. The periodic cell is neutral, with one guest, and the sheet free-standing, with no substrate, metal film or field. Energies are static, with no zero-point or thermal terms, and with collinear spin and no spin–orbit coupling.", "search": "The learned potential PET-MAD-S 1.6 proposed the structures: it dropped the atom on up to ten spots of each face (or of one, where they're alike) and put it at 16 random places in the sheet, all within 2.5 Å of the defect's middle, and relaxed 14 ways through, of which 3 had their minima relaxed in DFT. The minima and tops given here were then relaxed in r²SCAN+rVV10, with every atom free and the cell fixed, the tops by a climbing elastic band. The atom was also dropped into the widest channel in r²SCAN+rVV10 itself. The path is the lowest over all those hops, which may be joined through copies by symmetry. Hops that looked far lower than the highest weren't climbed. No path was tried on which the atom stays behind in place of one of the sheet's, so a lower route may exist.", "lab_check": "The barriers are unchecked, as we found no measured one for a metal's passage through a known opening. Against related measurements, mostly on supported sheets or bulk crystals, r²SCAN+rVV10 missed two of our marks. Taking a top under the free atom's energy plus 0.3 eV as passable, it gave 4 of 5 reported outcomes (3 of them inferred with DFT's help), but not the only one that was blocked, Au at bilayer silica. For K on graphene it gave a binding 46% (0.46 eV) stronger, and a height just over 7% lower, than those on graphite, against marks of 25% and 7%. It met our marks on 6 bond lengths in graphene's holes (1.2% off on average; 4 are EXAFS fits of N-doped carbon powders) and on adatoms' sites and magnetism (5 of 6 right, but not Co's site).", "known_errors": "The search can miss a lower path or minimum. A second one, with other random starts and twice the effort, moved 5 of 58 random cases' barriers by over 0.1 eV: one down by 0.4 eV (53%), and four up by 8 to 14%. Another learned potential led DFT to a barrier over 0.1 eV lower in 2 of 27 (by 4 to 5%), and to such a deeper minimum in 1 of 28 (by 7% of its binding). Cells about twice as large moved 10 barriers by 0.05 eV on average (1.5% of their mean, but 45% of the smallest), and their binding energies by up to 7%, though the cases that depend most on the k-mesh weren't among them. In 4 cases VASP, on the same structures, differed by up to 0.02 eV in the barrier (at most 8%) and up to 0.13 eV in the binding energy (29% of that one).", "definitions": "A minimum counts if the guest has pulled none of the sheet's atoms from its place and lies within 3.3 Å of the defect's axis, or else only where no other was found. A landing is the lowest such one that an atom dropped from that side relaxed into, which can lie within the sheet, or at which the proposed paths stopped at over 2.2 Å from the middle on that side, if the way from there has the same top. A barrier is the path's top over that landing, so it leaves out the energy to get away again afterwards. The binding energy is the free atom's and the empty sheet's, less that of the deepest minimum that counts, which needn't lie on the path. A height is over the sheet's middle plane, as that lies about the atom. The solid metal is β-Sn.", "empty_sheet": {"cell": "Mo27Se53O1", "unstrained_lattice_constant_A": 3.304, "faces_are_alike": false, "widest_straight_channel_radius_to_the_nuclei_A": 1.83, "cell_moment_muB": {"r²SCAN+rVV10": 0.0, "HSE06+rVV10": 0.0, "rev-vdW-DF2": 0.0, "RPBE": 0.0}, "highest_filled_and_lowest_empty_level_from_the_upper_vacuum_eV": {"r²SCAN+rVV10": [-5.63, -4.09], "HSE06+rVV10": [-5.86, -3.95]}, "about": "This is the lowest form that was found from starts near the plain cut. One whose atoms have hopped to other sites could be lower.", "largest_move_as_the_opening_relaxed_A": 0.25}, "free_atom_moment_muB": {"r²SCAN+rVV10": 2.0, "HSE06+rVV10": 2.0, "rev-vdW-DF2": 2.0, "RPBE": 2.0}, "outcome": "In r²SCAN+rVV10 the cell's moment is 2 μB at the upper landing and 0 at the top, so the barrier assumes that the spin changes freely on the way.", "energies": {"barrier_from_above_eV": {"r²SCAN+rVV10": 4.37, "HSE06+rVV10": 3.8, "rev-vdW-DF2": 4.41, "RPBE": 4.55}, "barrier_from_below_eV": {"r²SCAN+rVV10": 3.99, "HSE06+rVV10": 3.4, "rev-vdW-DF2": 4.01, "RPBE": 4.44}, "binding_energy_eV": {"r²SCAN+rVV10": 1.45, "HSE06+rVV10": 1.45, "rev-vdW-DF2": 1.46, "RPBE": 0.67}, "top_over_the_free_atom_eV": {"r²SCAN+rVV10": 2.92, "HSE06+rVV10": 2.35, "rev-vdW-DF2": 2.95, "RPBE": 3.88}, "deepest_minimum_over_the_solid_metal_eV": {"r²SCAN+rVV10": 1.94}, "top_over_the_solid_metal_eV": {"r²SCAN+rVV10": 6.31}, "deepest_minimum_over_an_adatom_on_the_perfect_sheet_eV": {"r²SCAN+rVV10": -0.33, "HSE06+rVV10": -0.34, "rev-vdW-DF2": -0.35, "RPBE": -0.09}, "top_over_an_adatom_on_the_perfect_sheet_eV": {"r²SCAN+rVV10": 4.04, "HSE06+rVV10": 3.46, "rev-vdW-DF2": 4.06, "RPBE": 4.46}}, "agreement": {"barrier_from_above": "The 4 functionals span 0.75 eV (17% of r²SCAN+rVV10's value), and agree on the sign.", "binding_energy": "The 4 functionals span 0.79 eV (54% of r²SCAN+rVV10's value), and agree on the sign.", "top_over_the_free_atom": "The 4 functionals span 1.53 eV (52% of r²SCAN+rVV10's value), and agree on the sign."}, "rates": {"about": "log₁₀ of the passages a second of an atom at the upper landing, by Arrhenius's law with an assumed, and not calculated, attempt frequency of 10¹³ per second. It leaves out getting away on the far side, and the atom's leaving by easier ways.", "at_100_C": {"r²SCAN+rVV10": -46.0, "HSE06+rVV10": -38.3, "rev-vdW-DF2": -46.6, "RPBE": -48.5, "spread_in_decades": 10.1}, "at_400_C": {"r²SCAN+rVV10": -19.7, "HSE06+rVV10": -15.5, "rev-vdW-DF2": -20.0, "RPBE": -21.1, "spread_in_decades": 5.6}}, "landing_from_above": {"height_A": 3.3, "nearest_neighbours_A": {"O": [2.19]}, "guest_hirshfeld_moment_muB": 1.0, "guest_bader_charge_e": 0.55, "largest_move_of_a_sheet_atom_A": 0.05, "cell_moment_muB": {"r²SCAN+rVV10": 2.0, "HSE06+rVV10": 2.0, "rev-vdW-DF2": 2.0, "RPBE": 2.0}, "highest_filled_and_lowest_empty_level_from_the_upper_vacuum_eV": {"r²SCAN+rVV10": [-4.3, -4.01], "HSE06+rVV10": [-4.39, -3.9]}}, "landing_from_below": {"height_A": -4.36, "nearest_neighbours_A": {"Se": [2.63]}, "guest_hirshfeld_moment_muB": 1.36, "guest_bader_charge_e": 0.26, "largest_move_of_a_sheet_atom_A": 0.03, "cell_moment_muB": {"r²SCAN+rVV10": 2.0, "HSE06+rVV10": 2.0, "rev-vdW-DF2": 2.0, "RPBE": 2.0}, "highest_filled_and_lowest_empty_level_from_the_upper_vacuum_eV": {"r²SCAN+rVV10": [-4.83, -4.1], "HSE06+rVV10": [-4.99, -3.97]}}, "top_of_the_path": {"height_A": -0.97, "nearest_neighbours_A": {"Se": [2.41, 2.6], "Mo": [2.53, 2.76, 2.94]}, "guest_hirshfeld_moment_muB": 0.0, "guest_bader_charge_e": 0.75, "sheet_bonds_opened": ["Mo–Se from 2.54 to 3.10 Å", "Mo–Se from 2.54 to 3.45 Å", "Mo–Se from 2.52 to 4.65 Å"], "sheet_bonds_made": ["Mo–Se from 4.05 to 2.74 Å", "Mo–Se from 4.08 to 2.75 Å"], "largest_move_of_a_sheet_atom_A": 1.35, "cell_moment_muB": {"r²SCAN+rVV10": 0.0, "HSE06+rVV10": 0.0, "rev-vdW-DF2": 0.0, "RPBE": 0.0}, "highest_filled_and_lowest_empty_level_from_the_upper_vacuum_eV": {"r²SCAN+rVV10": [-5.06, -4.42], "HSE06+rVV10": [-5.33, -4.33]}, "energy_of_bending_the_sheet_alone_eV": 6.47}, "path": {"about": "From above to below, in r²SCAN+rVV10, without the finer mesh. Energies count from the landing from above, and the images' include the smearing's entropy.", "steps": [{"minimum_eV": 0.0, "height_A": 3.3, "nearest_neighbours_A": {"O": [2.19]}}, {"hop": "climbed", "top_eV": 4.1, "images_height_A": [3.3, 3.03, 2.86, 2.6, 2.19, 1.38, 0.77, 0.34, 0.04], "images_eV": [0.0, 0.17, 0.7, 1.66, 2.84, 4.1, 3.72, 3.41, 3.26], "images_cell_moment_muB": [2.0, 2.0, 2.0, 2.0, 2.0, 0.0, 0.0, 0.0, 0.0]}, {"minimum_eV": 3.26, "height_A": 0.04, "nearest_neighbours_A": {"Se": [2.48, 2.48], "Mo": [2.5, 2.79, 2.8]}}, {"hop": "climbed", "top_eV": 4.32, "images_height_A": [0.04, -0.41, -0.97, -1.33, -1.97, -2.95, -3.45, -4.15, -4.28], "images_eV": [3.26, 3.58, 4.32, 3.43, 3.53, 1.92, 0.9, 0.38, 0.32], "images_cell_moment_muB": [0.0, 0.0, 0.0, 0.0, 0.0, 2.0, 2.0, 2.0, 2.0], "its_dips_relaxed": [{"minimum_eV": 3.43, "height_A": -1.34, "nearest_neighbours_A": {"Se": [2.4, 2.45], "Mo": [2.57, 2.94, 2.96]}}]}, {"minimum_eV": 0.32, "height_A": -4.28, "nearest_neighbours_A": {"Se": [2.65]}}, {"hop": "not climbed, as it looked far lower than the highest"}, {"minimum_eV": 0.36, "height_A": -4.36, "nearest_neighbours_A": {"Se": [2.63]}}], "crosses_this_far_from_the_axis_A": 2.5, "higher_paths_tops_eV": [4.64, 4.64]}, "structures": {"about": "Cartesian positions in Å, from r²SCAN+rVV10, of the guest and of 24 of the sheet's atoms about its way.", "cell": [[14.866, 8.583, 0.0], [-14.866, 8.583, 0.0], [0.0, 0.0, 17.0]], "empty": ["Mo 3.28 -1.89 -0.03", "Mo 1.55 0.89 -0.09", "Se 3.20 0.01 1.62", "Se 3.30 0.01 -1.68", "Mo -1.55 0.89 -0.10", "O 0.00 0.00 0.93", "Se 0.00 0.00 -1.90", "Se -1.61 2.77 1.62", "Se -1.66 2.85 -1.68", "Mo 0.00 3.79 -0.03", "Se 1.61 2.77 1.62", "Se 1.66 2.85 -1.68", "Mo -1.63 -4.75 0.00", "Mo -3.28 -1.90 -0.03", "Se -1.59 -2.78 1.62", "Se -1.64 -2.86 -1.68", "Mo 1.63 -4.75 0.00", "Mo 0.00 -1.78 -0.10", "Se 1.59 -2.78 1.62", "Se 1.64 -2.86 -1.68", "Se -4.92 -2.84 1.66", "Mo -4.93 0.96 0.00", "Se -3.20 0.01 1.62", "Se -3.30 0.01 -1.68"], "landing_from_above": ["Sn 0.00 -0.01 3.17", "Mo 3.27 -1.89 -0.02", "Mo 1.58 0.91 -0.10", "Se 3.20 0.01 1.64", "Se 3.31 0.01 -1.69", "Mo -1.58 0.91 -0.10", "O 0.00 0.00 0.98", "Se 0.00 0.00 -1.87", "Se -1.61 2.76 1.64", "Se -1.66 2.86 -1.69", "Mo 0.00 3.78 -0.02", "Se 1.61 2.76 1.64", "Se 1.66 2.86 -1.69", "Mo -1.64 -4.75 0.00", "Mo -3.27 -1.89 -0.02", "Se -1.59 -2.77 1.64", "Se -1.64 -2.87 -1.69", "Mo 1.64 -4.75 0.00", "Mo 0.00 -1.83 -0.10", "Se 1.59 -2.77 1.64", "Se 1.64 -2.87 -1.69", "Se -4.92 -2.84 1.66", "Mo -4.93 0.95 0.00", "Se -3.20 0.01 1.64", "Se -3.31 0.01 -1.69"], "landing_from_below": ["Sn -0.01 -0.03 -4.52", "Mo 3.28 -1.89 -0.03", "Mo 1.57 0.91 -0.08", "Se 3.21 0.01 1.63", "Se 3.30 0.02 -1.69", "Mo -1.57 0.91 -0.08", "O 0.00 0.00 0.90", "Se 0.00 0.00 -1.89", "Se -1.61 2.78 1.63", "Se -1.67 2.85 -1.69", "Mo 0.00 3.78 -0.03", "Se 1.61 2.78 1.63", "Se 1.67 2.85 -1.69", "Mo -1.64 -4.75 0.00", "Mo -3.28 -1.89 -0.03", "Se -1.60 -2.79 1.63", "Se -1.63 -2.87 -1.69", "Mo 1.64 -4.75 0.01", "Mo 0.00 -1.81 -0.08", "Se 1.60 -2.79 1.63", "Se 1.63 -2.87 -1.69", "Se -4.92 -2.84 1.66", "Mo -4.93 0.96 0.00", "Se -3.21 0.01 1.63", "Se -3.30 0.02 -1.69"], "top_of_the_path": ["Sn -0.93 -1.59 -1.25", "Mo 3.61 -2.15 0.10", "Mo 1.54 1.29 -0.11", "Se 3.09 -0.03 1.64", "Se 3.21 -0.10 -1.52", "Mo -1.60 1.09 -0.27", "O -0.03 0.30 0.79", "Se 0.09 0.58 -2.25", "Se -1.64 2.80 1.57", "Se -1.70 3.06 -1.77", "Mo -0.01 3.90 -0.04", "Se 1.56 2.94 1.72", "Se 1.71 3.12 -1.75", "Mo -1.74 -4.91 -0.18", "Mo -3.48 -1.97 -0.29", "Se -1.60 -2.82 1.21", "Se -2.19 -3.36 -2.29", "Mo 1.69 -4.85 0.04", "Mo 1.21 -1.20 0.03", "Se 1.76 -2.92 1.74", "Se 1.90 -2.97 -1.61", "Se -4.91 -2.86 1.57", "Mo -4.95 0.94 -0.07", "Se -3.17 -0.06 1.40", "Se -3.41 0.10 -1.87"]}, "run_times": ["relaxation with r²SCAN+rVV10 in our DFT code (3 atoms): 7 s on 8 vCPUs (AMD EPYC).", "starting structures, relaxed by the learned potential PET-MAD-S 1.6 (81 atoms): 52 s on 4 vCPUs (AMD EPYC).", "r²SCAN+rVV10 relaxations in our DFT code, with searches for lower electronic states, 15 runs (81 to 82 atoms): 172 to 1,482 s each on 16 vCPUs (AMD EPYC, Intel Xeon).", "a search for resting places and paths, by the learned potential PET-MAD-S 1.6 (82 atoms): 1,540 s on 8 vCPUs (Intel Xeon).", "r²SCAN+rVV10 climbing elastic band in our DFT code, with a search for lower electronic states at its top, 6 runs (82 atoms): 3,752 to 9,133 s each on 16 vCPUs (AMD EPYC, Intel Xeon).", "single points in our DFT code, with searches for lower electronic states, by r²SCAN+rVV10, rev-vdW-DF2, RPBE, 5 runs (1 to 82 atoms): 248 to 3,913 s each on 16 vCPUs (AMD EPYC, Intel Xeon).", "HSE06+rVV10 single point in our DFT code, started from r²SCAN+rVV10's, with searches for lower electronic states, 3 runs (82 atoms): 46 to 99 s each on one H100.", "single points in our DFT code, with searches for lower electronic states, by r²SCAN+rVV10 (81 atoms): 517 s on 16 vCPUs (AMD EPYC).", "HSE06+rVV10 single point in our DFT code, started from r²SCAN+rVV10's, with searches for lower electronic states, 2 runs (1 to 81 atoms): 38 to 54 s each on one H200.", "r²SCAN+rVV10 relaxation of the solid metal in our DFT code (2 atoms): 47 s on 8 vCPUs (AMD EPYC)."]}